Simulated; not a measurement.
{"formula": "Rb2KPb2F7", "space_group": "C2/m", "property": "spin–orbit splittings at the band edges", "method": {"name": "r²SCAN with spin–orbit coupling", "program": "dft", "known_error": "In our tests on 11 semiconductors with no atom heavier than tellurium, r²SCAN's split-off energies were typically 5% under the measured ones (in Carrier and Wei, arXiv:cond-mat/0403409), while its gaps are usually too narrow, and its spin splittings have had only one test against measurement (Sakano et al., arXiv:1205.3005)."}, "notes": ["The bands, and so the gap, were made self-consistent with spin–orbit coupling, with no atom moved.", "The crystal has an inversion, which with time reversal keeps every level twofold, so no band's spins are split.", "Coordinates of k are in the reciprocal axes of the conventional cell.", "The remaining notes are on the crystal's structure and ground state.", "Without spin–orbit coupling, the gap in r²SCAN of a halide of Tl or Pb is typically about 10% too narrow.", "With spin–orbit coupling a gap in r²SCAN is usually too narrow, so it needn't be nearer the real one than the gap without."], "structure": {"cell": {"a": 5.862, "b": 7.266, "c": 12.355, "beta": 102.22}, "sites": [["Rb", "4i", 0.1886, 0, 0.3769], ["K", "2a", 0, 0, 0], ["Pb", "4i", 0.404, 0, 0.8028], ["F", "2b", 0, 0.5, 0], ["F", "4i", 0.2814, 0, 0.6007], ["F", "8j", 0.0918, 0.1857, 0.8146]], "relaxed_in": "r²SCAN", "starting_structure": "a calculated one from the Alexandria database"}, "values": {"r²SCAN_gap_without_the_coupling_eV": 4.21, "r²SCAN_gap_with_the_coupling_eV": 3.94, "valence_top_at": "zone-boundary point k = (0, 1, 0)", "conduction_bottom_at": "near k = (0, 0.75, 0)", "valence_spin_splitting_meV": 0, "valence_spin_splitting_coefficient_α_eV_Å": 0, "conduction_spin_splitting_meV": 0, "conduction_spin_splitting_coefficient_α_eV_Å": 0}, "ground_state": {"method": "r²SCAN", "program": "dft", "energy_above_hull_meV_per_atom": 68, "magnetic_order": "none"}, "notes_on_the_results": {"notes": ["Without the coupling, neither edge is a threefold level that lies clear of the other bands, so no split-off energy is given."]}, "run_times": {"this_property": ["r²SCAN+SOC single point with band energies (12 atoms, 48 k-points, with a search for the band edges over many further k-points): 27 s on 16 vCPUs (Intel Xeon)."]}}